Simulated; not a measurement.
{"formula": "Sr2Si", "space_group": "Pnma", "property": "point defect", "of": {"defect": "Er on Sr's site", "site": ["Sr", "4c", 0.1506, 0.25, 0.5785]}, "method": {"name": "r²SCAN supercell at one k-point, searched from several starting structures in PBEsol, corrected for its size, and set against HSE06's band edges, with the 4f electrons of Er held in the core, as many as Er³⁺ has", "program": "VASP 6.6.1, with our DFT code for the band edges and the permittivity, and pydefect 0.10.1 for the correction", "known_error": "This sort of defect wasn't checked systematically, but donors' levels deeper than 0.1 eV were 0.4 eV from measured ones on average, and anion vacancies' 0.6 eV; any level at which the 4f shell of Er gains or loses an electron is missing, and so is any charge that needs one; formation energies were 0.5 eV off for Schottky and Frenkel pairs, nearly all in halides, and a like calculation of neutral oxygen vacancies was 0.8 eV off."}, "notes": ["Charges from +1 to −1 were calculated, in a supercell of 48 atoms whose images lie 12.6 Å apart. There, at one mean-value k-point, away from Γ, VASP relaxed eleven defect structures with PBEsol, and then, with r²SCAN, the best at each charge that the defect held. A relaxation stops, often at its first step in the second functional, once it is predicted to gain under 4 meV more in the first or 8 meV in the second, and that gain is counted. One that runs out of steps may have up to 50 meV left. The size correction (after Kumagai and Oba) uses a static permittivity of 22 to 26 by axis. Of two sites it is on the one that is lowest at a charge of +1, by 0.73 eV in PBEsol. Its other charges were started only there, and on another site its levels may differ.", "Aligned by the mean electrostatic potential, HSE06's valence-band top lies 0.21 eV below r²SCAN's, and its conduction-band bottom 0.01 eV below r²SCAN's, whose gap is 0.62 eV with the supercell's settings. Unless it is said below, a deep level stays put while those edges move, so its depth changes by that edge's shift.", "Only the nearest neighbours are listed, so longer bonds may be left out."], "caution": "Some of these results are doubtful; see the notes after them.", "values": {"host_band_gap_eV": 0.82, "stable_charges": [1, 0], "further_charges_may_be_stable": true, "transition_levels": [{"charges": "+1/0", "above_valence_band_eV": 0.81, "below_conduction_band_eV": 0.01, "kind": "shallow donor"}], "formation_energy_with_fermi_level_at_valence_band_top_eV": {"+1": -0.43, "0": 0.38}, "formation_energy_with_fermi_level_in_mid_gap_eV": -0.02, "growth_for_these_energies": {"favours_the_defect": "most", "chemical_potentials_from_elements_at_0_K_eV": {"Er": -0.44, "Sr": 0.0}, "in_equilibrium_with": ["elemental Sr", "solid Er₅Si₃ from the Materials Project"]}}, "structure": {"cell": {"a": 8.132, "b": 5.142, "c": 9.58}, "sites": [["Sr", "4c", 0.0187, 0.25, 0.1739], ["Sr", "4c", 0.1506, 0.25, 0.5785], ["Si", "4c", 0.2532, 0.25, 0.8985]], "relaxed_in": "r²SCAN", "starting_structure": "a measured one from the Crystallography Open Database"}, "ground_state": {"method": "r²SCAN", "program": "our DFT code", "energy_above_hull_meV_per_atom": 0, "magnetic_order": "none"}, "notes_on_the_results": {"notes": ["The level (+1/0) is shallow: no deeper state of its electron was found by a search that began in PBEsol, and a hydrogen-like model with a calculated band mass of 0.28 free-electron masses binds it by under 0.01 eV.", "At a charge of +1, it has 4 Si at 2.94 to 2.98 Å and 7 Sr at 3.70 to 3.86 Å, where Sr had 4 Si at 3.18 to 3.24 Å and 7 Sr at 3.76 to 3.86 Å.", "The 4f electrons of Er are held in the core, so any band edge, level or trapping that they would bring is left out. At a charge of −1 the extra electrons spread widely from each of the search's usual starting structures that settled in PBEsol, whose conduction band lies too low. So four distorted starting structures were relaxed again at a k-point where that band lies 0.17 eV higher. None gave a settled structure with those electrons localised in the gap. A DX centre isn't ruled out.", "With the Fermi level less than 0.43 eV above the valence-band top its energy is below zero, so it would form until it had pushed the Fermi level back.", "The remaining notes are on the crystal's structure and ground state.", "At its size, the gap in r²SCAN is typically 20 to 40% too narrow, by our tests, and can be under half the real one."]}, "run_times": {"this_property": ["Our DFT code, r²SCAN single point (12 atoms, 24 k-points): 4 s on 4 vCPUs (Intel Xeon 6975P-C).", "Our DFT code, HSE06 single point with band energies (12 atoms, 54 k-points, bands at 3 k-points): 86 s on 32 vCPUs (AMD EPYC).", "Our DFT code, r²SCAN single point with band energies (12 atoms, 54 k-points, bands at 4 k-points): 6 s on 4 vCPUs (AMD EPYC 9R45).", "Our DFT code, r²SCAN DFPT Γ-point phonons, permittivity and Born charges with their ground state (12 atoms, 108 k-points, further k-points of its own for the field's response): 5.6 min on 4 vCPUs (Intel Xeon 6975P-C).", "pydefect, finite-size charge corrections, 10 runs: 2 to 3 s each on 4 vCPUs (AMD EPYC), summing to 23 s.", "Its runs, timed or not, include those on the perfect crystal, and any on an element, but not those behind its hull of competing phases."]}}